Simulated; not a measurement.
{"film": "amorphous Sn–Zn oxide (Sn:Zn = 1:1)", "defect": "an oxygen vacancy", "series": "Oxygen vacancies in amorphous Sn–Zn oxide (Sn:Zn = 1:1), from site to site", "method": "Plane-wave PAW DFT in our DFT code, at the one k-point (¼, ¼, ¼) and at the film's own fixed lattice. r²SCAN found the structures, with the middle of a smooth cutoff at 330 eV in the searches and then at 540 eV. HSE06, DD-PBE0 and HISS are single points at those structures, at 510 eV. DD-PBE0 has 1/ε∞ = 0.263 of exact exchange, by the film's calculated ε∞, and HISS is a double range-separated hybrid. An even number of electrons was relaxed without spin, and then tested for a lower magnetic state in r²SCAN, but in the hybrids only at saddles with a narrow gap. \"HSE06, relaxed\" is no single point, but has each structure converged again in HSE06. At each charge DFT relaxed starting structures about the site, and for a full shell that stayed there a learned potential proposed more. The lowest form at the site was taken, which needn't be the lowest in the cell. Where hops were searched, it then settled, step by step, into any lower minimum that it reaches with its electrons kept, either over less than 0.2 eV or, if that minimum is no hop away, by a way no higher than its lowest hop. Values are for the settled form unless they say otherwise. A vacancy lies at that O site of the perfect film which is left over when all O are matched to those by the least movement, so it can move while trapped electrons stay on some of the same metals. An ionised one often settles at another site, and its main level then includes that move. Annealing, which wasn't done, would let an ionised one find lower sites and the glass close up further about it, and so raise its levels. Where no other start held two electrons, some moved metals or an O by 1 to 3 Å to make room for them, and how fast such a form arises is unknown. A formation energy has the Fermi level at the conduction edge, counts O from ½O₂ and H from ½H₂ at rest, and has Kumagai and Oba's correction for a charge's images. A level (q/q′) is the Fermi level at which those charges tie. Levels are counted from the same method's conduction edge in the perfect cell, with its atoms at rest, so a negative one is in the gap and a positive one in the band. That edge is at Γ, from a 2×2×2 mesh. Electrons that spread over more than a quarter of the atoms are the band's, and give no value. Atoms' shares and charges, lengths and harmonic wavenumbers are r²SCAN's. A free energy adds the ideal gas and three modes for each atom that comes or goes, and no other change in the film's vibrations or edges. To see whether the glass itself had relaxed, each full shell's form was undone, with any missing O put back in the best of up to 25 holes. A form one hop away wasn't, and may include such a gain. It's the end of one of the lowest few hops, and others may end lower. A metal counts as bonded to O and to H within 2.6 and 2.35 Å for Sn and 2.5 and 2.25 Å for Zn. A bond to O is broken or made if it passes that by 0.15 Å on both sides. Coordinates are in Å from the O, the vacant site, the H or the middle of two H.", "film's_making": "The film is modelled by 6 cubic and periodic cells of 155 atoms, with no surface and no hydrogen of their own. They're fully oxidised (Sn at +4, Zn at +2), so no cation dopes them, and they have no carriers. A learned potential cooled each from a melt, at 30 K/ps from 1,900 to 700 K, at no pressure. Its cations began mixed at random, and cells so small can't show whether they would separate. r²SCAN relaxed the cells to zero pressure, though a cube keeps a shear stress, mostly of 1 to 2 GPa, and aged them: it put a vacancy (neutral, and +2) or a proton at each O, or a hydride beside each metal atom, relaxed, undid that and relaxed again, and kept forms that were over 0.04 eV lower with no O–O or metal–metal bond. A wider search can still find lower ones. A sputtered or ALD film isn't made so, and its structure may differ.", "known_errors": "A random sample of defects was repeated, across some tens of amorphous oxides of In or Sn with various other cations. At the same structures, 34 r²SCAN levels differed in VASP by 0.03 eV, and 70 formation energies by 0.05 (root mean squares; 2 and 4% of the gap). From each method's conduction edge, 136 levels lay on average 0.53 eV higher in r²SCAN than in the RPA with G₀W₀'s edge, and 0.38 higher in HSE06 (20 and 14% of G₀W₀'s gap). DD-PBE0's and HISS's differed from the RPA's by 2 and 4% of it (root mean squares), though their gaps are 19 and 23% wider. None of those was a one-electron level, or that of a hydroxyl's own search. The following tests are of the same methods in amorphous In–Ga–Zn oxides, and not in this film. At 34 sites r²SCAN's search was repeated with twice the effort and another seed. Of their 60 forms, 49 kept their energy within 0.05 eV. Seven came out lower, by up to 0.4 eV (about 30% of r²SCAN's gap), and four higher, by up to 0.75. Forms in five compositions were relaxed again in cells eight times as large, in r²SCAN at the lower cutoff and with no new search. Some bare vacancies then gave their electrons to the band, and fell by 0.4 to 1.5 eV (30% of r²SCAN's gap or more), so the small cell can hold forms that a film wouldn't. They were all three neutral ones whose filled level lay within 0.3 eV of the conduction edge, three of 13 from there to 0.7, and seven of nine at +1 within 0.6, but none of 13 deeper forms. With electrons kept at the defect, 39 levels moved by 0.05 eV (root mean square; 4% of that gap), and 81 formation energies by 0.06, but 20 others, in which more than five atoms move over 0.5 Å, by 0.18 (15%). Where the ionised vacancy barely stays at its site, how far it settles depends on the search. ", "lab_check": "Nothing that this method gives for defects in this film has been checked against measurements. Against six measured amorphous oxides with Sn or Mg, HSE06's gaps were on average 31% too narrow, and HISS's and DD-PBE0's 12 and 15% off (root mean squares). What follows is of the same method in oxides of In, Ga and Zn alone. We found no measured thermodynamic level or formation energy of this defect in an amorphous film, so those and their trends with composition are unchecked. In crystalline ZnO, each method makes the vacancy deep, with no stable +1 charge, as is observed. Its filled level's depth there was 32% (1.0 eV) less than its absorption peak's energy in HSE06, which misses our bar of 0.8 eV, and 9 to 11% less in DD-PBE0 and HISS. With no bar set, 53 neutral vacancies' filled levels in amorphous InGaZnO₄ were compared with the mean optical depths of states in two sorts of transistor, which were put down to vacancies only by comparison with DFT. On average HSE06's were 17 and 31% too shallow, DD-PBE0's 36 and 13% too deep, and HISS's within 15%. HSE06's gap of amorphous InGaZnO₄ is 21% under measured ones, and DD-PBE0's and HISS's are 8 to 9% over.", "cell": {"atoms": "Sn31 Zn31 O93", "side_Å": 12.39, "film's_density_g/cm³": 6.2}, "site": "cell 6, site 138 (Sn2Zn2), an O that was chosen at random, apart from its cell's others", "that_O_in_the_perfect_film": {"its_metals_(and_how_many_O_each_has)": "Zn at 1.94 Å (4 O), Sn at 2.16 Å (6 O), Sn at 2.21 Å (6 O), Zn at 2.24 Å (5 O)", "Bader_charge_e": -1.29, "electron's_potential_energy_over_the_mean_at_O_eV": 0.07, "atoms_within_3.5_Å_xyz": "O 0.00 0.00 0.00; Zn 0.64 1.43 -1.15; Sn 0.21 -2.13 -0.28; Sn -1.71 1.27 0.60; Zn 0.91 -0.14 2.04; O -0.52 1.25 2.32; O 0.49 -2.07 1.69; O -1.18 2.27 -1.08; O 2.13 -1.79 -0.74; O -1.78 -2.23 -0.51; O -2.59 -0.39 1.66; O 1.66 0.79 -2.69; O -1.66 -0.52 -2.85"}, "cell's_gap_eV": {"r²SCAN": 1.15, "HSE06": 2.26, "DD-PBE0": 3.09, "HISS": 3.25, "HSE06, relaxed": 2.33}, "calculated_static_permittivity_in_the_correction": 13.5, "charges": [{"charge": "+2", "starting_structures": "26, of which 3 went to another place or bonding", "film's_change": {"furthest_move": "O by 1.70 Å", "move_over_0.5_Å": "5 O, 2 Sn and 2 Zn", "bonds_broken": "3 Sn–O and 2 Zn–O", "bonds_made": "2 Sn–O and 4 Zn–O"}, "atoms_within_3.5_Å_xyz": "O 0.83 -0.31 -1.69; Zn 0.35 1.45 -1.27; Sn 0.38 -2.20 -0.50; O -0.42 1.09 1.99; O 0.38 -1.91 1.53; Zn 1.09 -0.20 2.21; O -1.61 -2.04 -0.60; Sn -2.00 1.64 0.84; O -1.26 2.29 -0.91; O 2.34 -1.92 -0.52; O -2.80 -0.16 1.54; Zn 2.95 -0.46 -1.74", "formation_energy_eV": {"r²SCAN": 3.1, "HSE06": 3.35, "DD-PBE0": 4.09, "HISS": 4.47, "HSE06, relaxed": 3.44}, "of_which_the_images'_correction_in_r²SCAN_eV": 0.42, "a_lower_form_one_hop_away": {"hop": "the vacancy moves", "barrier_in_r²SCAN_eV": 0.54, "formation_energy_eV": {"r²SCAN": 1.58, "HSE06": 1.75, "DD-PBE0": 2.49, "HISS": 2.86, "HSE06, relaxed": 1.86}}}, {"charge": "+1", "starting_structures": "2, of which 2 gave electrons to the conduction band", "no_form": "r²SCAN found none here, and the hybrids weren't tried."}, {"charge": "0", "starting_structures": "35, of which 17 gave electrons to the conduction band", "trapped_electrons": {"of_the_highest_filled_level": "Zn with 3 O has 16% (and gains 0.38 e), Sn with 5 O has 12% (and gains 0.49 e)", "closest_of_those_metals": "Zn–Sn at 2.74 Å, against 2.93 in the perfect film"}, "film's_change": {"furthest_move": "Zn by 0.26 Å"}, "atoms_within_3.5_Å_xyz": "Zn 0.55 1.50 -1.06; Sn -1.69 1.33 0.51; Sn 0.26 -2.36 -0.29; Zn 0.96 -0.16 2.30; O 0.42 -1.98 1.65; O -0.46 1.20 2.29; O -1.70 -2.09 -0.52; O 2.11 -1.77 -0.71; O -1.23 2.37 -1.22; O -2.60 -0.38 1.64; O 1.59 0.81 -2.59; O -1.68 -0.52 -2.85", "trapped_electrons'_Kohn–Sham_level_eV": {"r²SCAN": 0.04, "HSE06": -0.27, "DD-PBE0": -0.94, "HISS": -0.52, "HSE06, relaxed": -0.56}, "formation_energy_eV": {"r²SCAN": 3.99, "HSE06": 3.87, "DD-PBE0": 3.95, "HISS": 4.41, "HSE06, relaxed": 3.84}}], "level_(+2/0)_from_the_conduction_edge_eV": {"r²SCAN": 0.45, "HSE06": 0.26, "DD-PBE0": -0.07, "HISS": -0.03, "HSE06, relaxed": 0.2}, "that_level_with_the_lower_forms_one_hop_away_eV": {"r²SCAN": 1.21, "HSE06": 1.06, "DD-PBE0": 0.73, "HISS": 0.77, "HSE06, relaxed": 0.99}, "stable_charge_at_the_conduction_edge,_before_any_hop": {"r²SCAN": "+2", "HSE06": "+2", "DD-PBE0": "0", "HISS": "0", "HSE06, relaxed": "+2"}, "those_methods_agree_on_it": false, "notes": ["At charge 0, in r²SCAN and HSE06, the highest filled level lies over the conduction edge or within 0.3 eV of it, so in a larger cell the band may take its electrons.", "At charge 0, r²SCAN's search found a way under 0.2 eV high on which it gives electrons to the conduction band.", "In DD-PBE0 and HISS, the other charge is the stable one after that hop."], "note_on_the_runs": "A run of rough relaxations has up to four, with the time of all and the steps of the longest.", "run_times": ["rough r²SCAN relaxations of a search, in our DFT code, 28 runs (154 to 155 atoms): 69 to 1,403 s each on 4 vCPUs (AMD EPYC, Intel Xeon).", "relaxations with a learned potential, and not DFT, 2 runs (154 atoms): 5 to 6 s each on one shared H100.", "r²SCAN relaxation and single point, in our DFT code, 3 runs (154 to 155 atoms): 149 to 464 s each on 8 vCPUs (AMD EPYC, Intel Xeon).", "single points in HSE06, DD-PBE0, HISS, with the search for lower states, in our DFT code, 3 runs (154 to 155 atoms): 42 to 51 s each on one H100.", "HSE06 relaxation and single point, in our DFT code, 3 runs (154 to 155 atoms): 22 to 37 s each on one H100.", "the molecule O₂ in each method, in our DFT code (2 atoms): 215 s on 8 vCPUs (AMD EPYC).", "r²SCAN force constants by finite differences, in our DFT code (155 atoms): 179 s on 8 vCPUs (AMD EPYC).", "single points in r²SCAN, HSE06, DD-PBE0, HISS, with the search for lower states, in our DFT code (155 atoms): 110 s on one H100.", "single points in HSE06, with the search for lower states, in our DFT code (155 atoms): 39 s on one H100."]}